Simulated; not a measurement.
{"formula": "Ba3FeS5", "space_group": "Pnma", "property": "Bader charges", "method": {"name": "r²SCAN+rVV10, with Bader's analysis of the density", "program": "our DFT code", "known_error": "In our tests on over 100 crystals, our DFT code's and VASP's mean charges of an element differed by 0.01 e in the median, and by about 0.3 e at most, in perchlorates, where our DFT code's match a calculation with all the electrons."}, "notes": ["Sites are numbered by element in the order of the structure's list, and are given only where an element's atoms differ by 0.05 e or more.", "A Bader charge is not an oxidation state: in a salt it's usually smaller, and in an alloy it also counts how the atoms share the space.", "Our own script averages the atoms' charges, and gives any maximum of the density on a bond between two like atoms of a non-metal or metalloid to those atoms.", "Electrons between the atoms, as in an electride, count as an atom's unless the density has a maximum there.", "The remaining notes are on the crystal's structure and ground state.", "Without a U, r²SCAN+rVV10 can turn an insulating sulfide or selenide with moments into a metal, as r²SCAN did GaV₄S₈ in our tests, though most such metals had no gap in HSE06 either.", "r²SCAN+rVV10 can give a metal moments that are too large, or that the real one lacks, and can choose the wrong order."], "caution": "The crystal's structure or ground state is in some doubt; see the notes after the results.", "structure": {"cell": {"a": 11.798, "b": 9.639, "c": 8.462}, "sites": [["Ba", "4c", 0.0205, 0.25, 0.0981], ["Ba", "8d", 0.1797, 0.0177, 0.5838], ["Fe", "4c", 0.4056, 0.25, 0.8082], ["S", "4c", 0.2229, 0.25, 0.8599], ["S", "4c", 0.2597, 0.25, 0.3216], ["S", "4c", 0.5019, 0.25, 0.0272], ["S", "8d", 0.0538, 0.5543, 0.1907]], "relaxed_in": "r²SCAN+rVV10", "starting_structure": "a calculated one from the Materials Project"}, "values": {"mean_charges_e": {"Ba": 1.49, "Fe": 1.12, "S": -1.12}, "charges_of_unlike_sites_e": {"S1": -1.13, "S2": -1.25, "S3": -1.0, "S4": -1.1}, "mean_basin_volumes_Å3": {"Ba": 26.1, "Fe": 10.9, "S": 30.3}}, "ground_state": {"method": "r²SCAN+rVV10", "program": "our DFT code", "energy_above_hull_meV_per_atom": 16, "magnetic_order": "ferromagnetic"}, "notes_on_the_results": {"notes": ["The remaining notes are on the crystal's structure and ground state.", "Learned potentials relaxed some other structures of this formula and put them higher, and DFT didn't calculate them, so one may still be lower.", "The ground state's Fermi level lies about 0.5 eV below a gap of about 0.6 eV, with 4 holes between them for every 36 atoms."]}, "run_times": {"this_property": ["Our DFT code, r²SCAN+rVV10 single point with Bader charges (36 atoms, 96 k-points, spin-polarised): 2.1 min on 16 vCPUs (AMD EPYC)."]}}